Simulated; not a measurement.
{"formula": "ScInW2O8", "space_group": "P-3m1", "property": "surface energy and band edges", "of": {"face": "(0 0 0 1)", "termination": "half a plane of In, with O at 0.09 Å beneath it as cut"}, "method": {"name": "r²SCAN+U (U = 3 eV on W) on a slab, with HSE06 for the band edges that are marked so", "program": "dft", "known_error": "In our tests on ten faces, ionisation energies were on average 0.4 eV off in HSE06 and 0.8 in r²SCAN, and up to 1.1 and 1.7 too low (MgO), and seven faces' affinities 0.3 and 0.4 eV off on average, and up to 0.9 and 1.2; the surface energy is untested. No slab in those tests had a U."}, "notes": ["The cut leaves half of one plane on each side, and a face that ends in a whole plane can have very different values.", "The cut breaks 10.2 In–O (2.93 Å) bonds per nm², besides 10.2 In–O (3.37 Å) contacts, for the two new faces together.", "With a U, the d or f electrons at a face may have several states, and no other was sought.", "The slab is bare and stoichiometric. A learned potential (PET-OMat) chose its cut and starting positions, from which r²SCAN+U relaxed it, with its middle held. A reconstruction may have been missed.", "The values leave out spin–orbit coupling.", "The remaining notes are on the crystal's structure and ground state.", "In our tests on oxides, the gap in r²SCAN with a U missed measured ones by 0.5 eV on average, and was about as often too wide as too narrow."], "values": {"surface_energy_J_per_m2": 0.17, "ionisation_energy_eV": 7.27, "electron_affinity_eV": 3.63, "ionisation_energy_hse06_eV": 7.63, "electron_affinity_hse06_eV": 3.29, "gap_at_face_eV": 3.64, "tensile_surface_stress_averaged_over_directions_N_per_m": -0.2, "outer_atoms_move_out_from_slab_middle_A": {"In": -0.28}}, "structure": {"cell": {"a": 5.839, "c": 7.306}, "sites": [["Sc", "1a", 0, 0, 0], ["In", "1b", 0, 0, 0.5], ["W", "2d", "1/3", "2/3", 0.2492], ["O", "2d", "1/3", "2/3", 0.4872], ["O", "6i", 0.1653, 0.8347, 0.1712]], "relaxed_in": "r²SCAN+U (U = 3 eV on W)", "starting_structure": "a calculated one from the Open Quantum Materials Database", "slab": {"atoms": 72, "thickness_A": 21.9, "surface_cell": {"a": 5.84, "b": 10.11, "gamma": 90.0}}}, "ground_state": {"method": "r²SCAN+U", "program": "dft", "energy_above_hull_meV_per_atom": 103, "magnetic_order": "none"}, "run_times": {"this_property": ["The learned potential PET-OMat, first guess at the structure, which DFT may not use (12 atoms): 14 s on 4 vCPUs (AMD EPYC).", "The learned potential PET-OMat, screening and relaxations of candidate slabs, 3 runs (at most 128 atoms): from 2.0 min (1 face) to 17 min (12 faces) on 16 vCPUs (AMD EPYC), summing to 23 min.", "r²SCAN+U relaxation in a fixed cell, 7 runs (6 k-points, cell with vacuum): from 30 s (48 atoms, 6 steps) to 89 s (72 atoms, 10 steps) on 16 vCPUs (AMD EPYC), summing to 5.9 min.", "r²SCAN+U single point, 8 runs (cell with vacuum): from 20 s (48 atoms, 6 k-points) to 44 s (72 atoms, 8 k-points) on 16 vCPUs (AMD EPYC), summing to 3.6 min.", "r²SCAN+U single point, 5 runs: from 11 s (12 atoms, 72 k-points) to 35 s (48 atoms, 3 k-points, cell with vacuum) on 4 vCPUs (AMD EPYC), summing to 1.8 min.", "r²SCAN+U single point with band energies, 3 runs (72 atoms, 8 k-points, bands at 18 k-points, cell with vacuum): 64 to 84 s each on 16 vCPUs (AMD EPYC), summing to 3.8 min.", "r²SCAN+U single point with band energies (12 atoms, 36 k-points, bands at 1 k-point): 8 s on 4 vCPUs (AMD EPYC).", "HSE06 single point with band energies (12 atoms, 36 k-points, bands at 3 k-points): 17 s on 16 vCPUs (AMD EPYC).", "HSE06 single point, 3 runs (48 atoms, cell with vacuum): from 44 s (3 k-points) to 77 s (6 k-points) on 16 vCPUs (AMD EPYC), summing to 2.8 min.", "Together these used 11 vCPU-hours.", "These runs were for 4 cuts of its faces together."]}}